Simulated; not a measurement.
{"formula": "CeCdV2O8", "space_group": "I-4m2", "property": "band gap", "method": {"name": "HSE06, without phonons or spin–orbit coupling, but for the values that name the coupling", "program": "dft", "known_error": "In our three tests on gaps that end in an empty f level, HSE06 without spin–orbit coupling lay 0 to 1.1 eV above the measured optical gap."}, "notes": ["HSE06's band edges were sought on its k-mesh, at points where the ground state's bands lie at or near their edges, and where its own levels pointed to a narrower gap. So a place that symmetry doesn't fix is usually taken from those bands, and is only rough.", "The change that spin–orbit coupling makes to the gap is from HSE06 made self-consistent with it.", "Coordinates of k are in the reciprocal axes of the conventional cell."], "values": {"band_gap_eV": 3.25, "gap_type": "indirect, but nearly direct", "valence_top_at": "Γ", "conduction_bottom_at": "near k = (0, 0, 0.23)", "least_direct_gap_eV": 3.26, "least_direct_gap_at": "near k = (0, 0, 0.23)", "band_gap_with_spin_orbit_eV": 3.16, "gap_type_with_spin_orbit": "direct", "conduction_bottom_with_spin_orbit_at": "Γ", "least_direct_gap_with_spin_orbit_eV": 3.16}, "structure": {"cell": {"a": 7.124, "c": 6.382}, "sites": [["Ce", "2a", 0, 0, 0], ["Cd", "2c", 0, 0.5, 0.25], ["V", "2b", 0, 0, 0.5], ["V", "2d", 0, 0.5, 0.75], ["O", "8i", 0.1823, 0, 0.6748], ["O", "8i", 0.3103, 0, 0.0869]], "relaxed_in": "r²SCAN", "starting_structure": "a calculated one, made by putting other elements into a structure from the Materials Project or the Crystallography Open Database and relaxing it with the learned potential PET-OMat"}, "ground_state": {"method": "r²SCAN", "program": "dft", "energy_above_hull_meV_per_atom": 0, "band_gap_eV": 1.97, "magnetic_order": "none"}, "notes_on_the_results": {"notes": ["At their nearest, the two edges' k-points lie 0.23 Å⁻¹ apart."]}, "run_times": {"this_property": ["HSE06 single point with band energies (12 atoms, 4×4×4 k-mesh, bands at 2 k-points): 47 s on 16 vCPUs (AMD EPYC).", "r²SCAN+SOC single point with band energies (12 atoms, 32 k-points, with a search for the band edges over many further k-points): 16 s on 16 vCPUs (AMD EPYC).", "HSE06+SOC single point with band energies (12 atoms, 4×4×4 k-mesh, bands at 2 k-points): 4.0 min on 16 vCPUs (AMD EPYC).", "Together these used 81 vCPU-minutes."]}}